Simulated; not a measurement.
{"title": "Selective deposition: a molecule's loss from a full layer of pyrrole on bare Cu(111), by H₂O [water]", "notation": "A star marks what is bound to the surface. Where an atom or a bond is called the face's, it may be the layer's.", "scope": "Only a few sorts of loss were searched, and “the by-product” is whatever leaves the layer. The co-reactant has to react within the layer. Any that splits elsewhere on the metal and diffuses in is left out. No other isomer of what leaves was searched.", "series": [{"series": "Selective deposition: a molecule's loss from a layer of pyrrole on each surface, by H₂O [water]", "what_changes": "the surface"}, {"series": "Selective deposition: a molecule's loss from a layer of each inhibitor on bare Cu(111), by H₂O [water]", "what_changes": "the inhibitor"}, {"series": "Selective deposition: a molecule's loss from a layer of pyrrole on bare Cu(111), by each co-reactant", "what_changes": "the co-reactant"}], "method": {"slab": "The slab was cut from the bulk crystal, with 4 atomic layers. The lowest 2 are held at the bulk's places. Its pattern was then repeated in a wider cell. It carries a layer of C₄H₄N from pyrrole, held by N–Cu and C–Cu bonds (pyrrole → C₄H₄N* + ½ H₂), with 6 in the cell, or 4.0 per nm². Learned potentials proposed that packing, and it's full by our own criterion. For each sort of loss up to three molecules were tried, from the half that the potential finds better held (or the nearest pairs, for a disulfide), and the easiest is given. A weaker one may go sooner, and the last ones later. For this record DFT relaxed all but the 54 held atoms of the slab's 162 (Cu₁₀₈C₂₄H₂₄N₆), in a periodic cell of 13.08 by 13.08 Å at 120° (1.48 nm²) that is 27.5 Å high.", "dft": "Plane-wave PAW DFT, with a cutoff of 540 eV (around which the plane waves fade out), a 2×2 mesh of k-points shifted from Γ by 0.5 and 0.5 of a step, Gaussian smearing of 0.2 eV and a dipole correction. Each gas is one molecule in a box, at the same cutoff. Structures were converged on r²SCAN+rVV10's own forces, to 0.03 eV/Å unless a doubt says otherwise, by our optimiser, in which a learned potential only chooses the next point. Each energy is then a single point with a search for lower electronic states, magnetic ones included. The values in optB88-vdW, rev-vdW-DF2 and RPBE are such single points on r²SCAN+rVV10's structures, and not those methods' own minima or saddles. RPBE has no dispersion term, so can put a state that dispersion binds, as it does a large adsorbed molecule, far too high.", "search_for_poses": "The bound state is the lowest unreacted one that the searches for reactions met, so only places near the reacting sites were tried.", "search_for_reactions": "The sorts of reaction were chosen by rule, from the molecule's groups and the face's sites. Each was searched with the potential PET-MAD (PET-MAD-S 1.6, learned from r²SCAN without spin), with D3(BJ) added, from many docked starts at a few sites of each kind, by climbing from half-made bonds and by driving them. DFT followed the likeliest paths of the likeliest sorts, going by their tops and by how firmly their products are held. A product is its own path's, and a lower one may lie at another site. A saddle has a negative curvature in DFT, and was followed down on both sides. No barrier was searched for between the gas, the bound state and a path's own start. A lower path, or another reaction altogether, may exist.", "warnings": "The optimiser's points go through the program's interface for dynamics, which can warn of a trajectory's energy whenever the search jumps to an unrelated structure. A real change of electronic state at a given structure shows against its single point, and is then listed as a doubt.", "states": "All of these are r²SCAN+rVV10's, unless a key names another method. An atom's number is its place in the cell, and a bonded neighbour is any atom within about 1.3 times the sum of the covalent radii, which at a saddle can be a mere contact. Energies count from the surface before the step, with any arriving gas far away. An imaginary wavenumber is from DFT's curvature along a direction that the optimiser's model gave, so its size is a lower limit. Where a molecule has no bound empty level, its LUMO is a state of its box. A d band's centre is taken from 10 eV below the Fermi level to 5 eV above. The dipole is the whole cell's, and is positive where its positive end is on top. Lists of vibrations hold the other atoms still, and so can give a smaller imaginary one. Positions are those of the molecule and the atoms that hold it, with the vacuum along +z."}, "known_errors": ["This method's transition states missed our check against measurements: r²SCAN+rVV10 put 18 of 19, mostly of small molecules on silicon and metals, lower against the gas than experiments do, and was off by 0.38 eV on average (76% of their mean size, or 3.7 decades in a rate at 250 °C), and rev-vdW-DF2 by 0.30 eV (59%). A second check judged r²SCAN+rVV10's mean errors by pass marks that we fixed beforehand. Its measurements are mostly of small molecules, and its desorptions mostly of weakly bound ones, near 200 K. The 55 free-energy barriers to desorption from metals were 22% off, mostly too high, which passes, but is no better than guessing one value for all (rev-vdW-DF2 was 30% off, mostly too low, and misses). Without Au and Ag r²SCAN+rVV10's error is 32%, which would miss. The 31 on bare oxides and graphite were 18% off, which passes (rev-vdW-DF2 was 29% off, and misses). The 20 prefactors of desorption were 1.5 decades off, mostly too high, which only just passes, but is no better than guessing one value for all. The 16 free-energy barriers to a first reaction on metals were 26% off, mostly too low, which misses (rev-vdW-DF2 was 26% off, mostly too low, and misses). The 14 free-energy barriers to a layer's decomposition on metals were 51% off, mostly too high, which misses, and is no better than guessing one value for all (rev-vdW-DF2 was 50% off, and misses). The worst was four times too high, in a perfect layer that left its fragments no free site, and 3 more layers gave no value. The 10 chances that a precursor reacts at a collision were 4.2 decades off, too high in 8, which misses, and is no better than guessing one value for all (rev-vdW-DF2 was 4.0 decades off, too high in 8, and misses). About half of those references are our estimates from the dose that saturates a face, whereas the calculation is for its best site. The 12 chances that H₂ or CH₄ reacts at a collision with a metal were 1.6 decades off, too high in 12, which passes (rev-vdW-DF2 was 1.0 decades off, too high in 10, and passes). The 43 full layers' densities were 27% off, which misses. On metals the outcome was right for 42 of 43 molecules that react on heating, and 18 of 27 that leave whole, which misses. Another 5 of its slowest cases hadn't ended. No rate was checked for a precursor of Mo, Ru or Hf, on a native oxide, or for any precursor on a layer.", "Outside the rates, energies are electronic ones, extrapolated to no smearing, with no zero-point, thermal or entropy terms and no spin–orbit coupling. They hold for this slab and coverage, and the slab's size wasn't varied for this case.", "The layer is one small, perfect patch, and its neighbours' rearranging adds noise to every energy. A molecule beside a gap, a step or an earlier loss may go much sooner. One that has made further bonds to the face or to its neighbours, which this layer leaves out, may go much later.", "These are calculated steps on ideal slabs, and no forecast of whether or where a film grows, even where the methods agree. A rule that we built on such steps called 22 of 50 published cases of selective deposition rightly (44%), where always saying “no selectivity” gets 25."], "doubts": ["Some of these results are doubtful; see the notes after them."], "binding": {"value": {"quantity": "adsorption energy, which is negative where it binds. With its sign turned it's the barrier to desorption, if none lies in the way of adsorption", "eV": {"r²SCAN+rVV10": -0.51, "optB88-vdW": -0.39, "rev-vdW-DF2": -0.35, "RPBE": 0.26}, "agreement": "The slab's 3 methods with dispersion agree on the sign, and span 0.16 eV, or 31% of r²SCAN+rVV10's value. RPBE, without dispersion, has the opposite sign to r²SCAN+rVV10."}, "held_by": "1 bond between its O and the face's Cu and 1 hydrogen bond between its H and the face's N", "shortest_distances_Å": {"its O to the face's Cu": 2.1, "its H to the face's N": 1.66}, "its_most_stretched_bond": "O–H, by 5%", "states": {"the surface alone": {"bonded_neighbours_Å": {"Cu90": "9 Cu at 2.42 to 2.53", "N112": "C113 1.38, C111 1.38, Cu103 2.05"}, "bader_charges_e": {"Cu90": 0.01, "N112": -1.16}, "work_function_eV": 4.48, "d_band_centres_from_the_fermi_level_eV": {"Cu90": -2.73}, "dipole_e_Å": 0.39}, "the free molecule": {"bonded_neighbours_Å": {"O163": "H164 0.96, H165 0.96", "H165": "O163 0.96"}, "bader_charges_e": {"O163": -1.13, "H165": 0.57}, "homo_lumo_gap_eV": {"r²SCAN+rVV10": 7.22}}, "the bound molecule": {"bonded_neighbours_Å": {"Cu90": "O163 2.10, 9 Cu at 2.47 to 2.59", "N112": "C111 1.37, C113 1.39, Cu106 2.14", "O163": "H164 0.97, H165 1.01, Cu90 2.10", "H165": "O163 1.01"}, "bader_charges_e": {"Cu90": 0.17, "N112": -1.23, "O163": -1.22, "H165": 0.63, "sum over the atoms from the gas": -0.01}, "work_function_eV": 4.3, "dipole_e_Å": 0.54}}, "vibrations": {"method": "r²SCAN+rVV10, harmonic, with imaginary wavenumbers written as negative", "moving_atoms": "H2NO", "zero_point_energy_less_the_reactants_eV": 0.1, "wavenumbers_per_cm": [3614, 2836, 1664, 1004, 945, 907, 673, 503, 450, 264, 216, 152]}, "positions_Å": "Cu90 7.30 10.10 12.23; Cu106 5.12 8.83 12.18; C111 4.72 7.60 14.42; N112 4.66 8.96 14.26; C113 3.32 9.31 14.26; O163 6.98 10.26 14.30; H164 7.60 9.69 14.78; H165 6.09 9.81 14.41"}, "reactions": [{"sort": "the group's replacement by the co-reactant", "equation": "C₄H₄N* + H₂O → pyrrole + OH*", "reacting_bonds": {"where_the_path's_search_began": "at a Cu atom bonded to nine Cu, for the second molecule that was tried", "bonds_to_form": ["H164–N148"], "bonds_to_break": ["O163–H164"], "pairs_that_the_search_drew_together": ["O163–Cu93"], "bonds_free_to_break_or_stay": ["C147–Cu83", "N148–Cu98", "C149–Cu94"]}, "outcome": "One saddle was found on the path. The product has a lower form, which a learned potential found and DFT relaxed, and the way to it wasn't calculated.", "doubts": ["Some of these results are doubtful; see the notes after them."], "values": [{"quantity": "barrier, from the bound molecule to the highest saddle", "eV": {"r²SCAN+rVV10": 0.29, "optB88-vdW": 0.21, "rev-vdW-DF2": 0.22, "RPBE": 0.12}, "agreement": "The slab's 3 methods with dispersion span 0.08 eV, or 28% of r²SCAN+rVV10's value."}, {"quantity": "energy of the highest saddle, from the reactants apart", "eV": {"r²SCAN+rVV10": -0.22, "optB88-vdW": -0.18, "rev-vdW-DF2": -0.13, "RPBE": 0.38}, "agreement": "The slab's 3 methods with dispersion agree on the sign, and span 0.09 eV, or 41% of r²SCAN+rVV10's value. RPBE, without dispersion, has the opposite sign to r²SCAN+rVV10."}, {"quantity": "reaction energy with all the products on the surface, from the reactants apart", "eV": {"r²SCAN+rVV10": -0.46, "optB88-vdW": -0.41, "rev-vdW-DF2": -0.33, "RPBE": 0.27}, "agreement": "The slab's 3 methods with dispersion agree on the sign, and span 0.13 eV, or 28% of r²SCAN+rVV10's value. RPBE, without dispersion, has the opposite sign to r²SCAN+rVV10."}, {"quantity": "reaction energy with the by-product in the gas, from the reactants apart", "eV": {"r²SCAN+rVV10": 0.61, "optB88-vdW": 0.57, "rev-vdW-DF2": 0.56, "RPBE": -0.41}, "agreement": "The slab's 3 methods with dispersion agree on the sign, and span 0.05 eV, or 8% of r²SCAN+rVV10's value. RPBE, without dispersion, has the opposite sign to r²SCAN+rVV10."}, {"quantity": "the same, with the product in its settled form", "eV": {"r²SCAN+rVV10": 0.47, "optB88-vdW": 0.42, "rev-vdW-DF2": 0.42, "RPBE": -0.56}, "agreement": "The slab's 3 methods with dispersion agree on the sign, and span 0.05 eV, or 11% of r²SCAN+rVV10's value. RPBE, without dispersion, has the opposite sign to r²SCAN+rVV10."}, {"quantity": "desorption energy of the by-product, which includes the surface's relaxation afterwards, with no barrier searched for", "eV": {"r²SCAN+rVV10": 1.08, "optB88-vdW": 0.98, "rev-vdW-DF2": 0.89, "RPBE": -0.68}, "agreement": "The slab's 3 methods with dispersion agree on the sign, and span 0.19 eV, or 18% of r²SCAN+rVV10's value. RPBE, without dispersion, has the opposite sign to r²SCAN+rVV10."}], "states": [{"state": "the path's start", "is": "a minimum", "energy_eV": -0.43, "lengths_Å": {"H164–N148": 1.7, "O163–H164": 1.0, "O163–Cu93": 2.09, "C147–Cu83": 2.26, "N148–Cu98": 3.28, "C149–Cu94": 2.6}, "other_bonds_since_the_reactants": "Cu82–C145, Cu85–N157, Cu94–N148 and Cu105–N157 formed, and Cu92–C118, Cu99–N139 and Cu104–N157 parted"}, {"state": "the saddle", "is": "a saddle", "energy_eV": -0.22, "lengths_Å": {"H164–N148": 1.2, "O163–H164": 1.28, "O163–Cu93": 1.96, "C147–Cu83": 2.33, "N148–Cu98": 3.39, "C149–Cu94": 2.8}, "angles_deg": {"O163–H164–N148": 170, "Cu98–N148–H164": 63}, "imaginary_wavenumber_per_cm": 602, "bonded_neighbours_Å": {"Cu83": "C147 2.33, 9 Cu at 2.51 to 2.56", "Cu93": "O163 1.96, 9 Cu at 2.46 to 2.59", "Cu94": "9 Cu at 2.45 to 2.54", "Cu98": "9 Cu at 2.42 to 2.56", "C147": "H152 1.08, N148 1.38, C146 1.40, Cu83 2.33", "N148": "H164 1.20, C149 1.36, C147 1.38", "C149": "H153 1.08, N148 1.36, C145 1.40", "O163": "H165 0.97, Cu93 1.96", "H164": "N148 1.20"}, "bader_charges_e": {"Cu93": 0.23, "Cu94": 0.07, "Cu98": 0.03, "C147": 0.32, "N148": -1.31, "C149": 0.42, "O163": -1.21, "H164": 0.59}, "work_function_eV": 4.4, "dipole_e_Å": 0.46, "other_bonds_since_the_reactants": "Cu82–C145, Cu85–N157 and Cu105–N157 formed, and Cu92–C118, Cu99–N139 and Cu104–N157 parted"}, {"state": "the path's end", "is": "a minimum", "energy_eV": -0.46, "lengths_Å": {"H164–N148": 1.04, "O163–H164": 1.68, "O163–Cu93": 2.0, "C147–Cu83": 2.35, "N148–Cu98": 3.47, "C149–Cu94": 3.16}, "bonded_neighbours_Å": {"Cu83": "C147 2.35, 9 Cu at 2.49 to 2.56", "Cu93": "O163 2.00, 9 Cu at 2.44 to 2.60", "Cu94": "9 Cu at 2.41 to 2.56", "Cu98": "O163 2.03, 9 Cu at 2.46 to 2.59", "C147": "H152 1.08, N148 1.38, C146 1.40, Cu83 2.35", "N148": "H164 1.04, C149 1.35, C147 1.38", "C149": "H153 1.08, N148 1.35, C145 1.39", "O163": "H165 0.98, Cu93 2.00, Cu98 2.03", "H164": "N148 1.04"}, "bader_charges_e": {"Cu83": 0.09, "Cu93": 0.2, "Cu94": 0.04, "Cu98": 0.19, "C147": 0.33, "N148": -1.33, "C149": 0.44, "O163": -1.22, "H164": 0.53}, "work_function_eV": 4.2, "dipole_e_Å": 0.62, "other_bonds_since_the_reactants": "Cu85–N157, Cu96–C118, Cu98–O163 and Cu105–N157 formed, and Cu92–C118 and Cu104–N157 parted"}, {"state": "the surface after the step", "is": "a minimum", "lengths_Å": {"O163–Cu93": 2.12}, "bonded_neighbours_Å": {"Cu83": "9 Cu at 2.44 to 2.54", "Cu93": "O163 2.12, 9 Cu at 2.45 to 2.60", "Cu94": "O163 2.02, 9 Cu at 2.45 to 2.64", "Cu98": "O163 2.01, 9 Cu at 2.44 to 2.60", "O163": "H165 0.96, Cu98 2.01, Cu94 2.02, Cu93 2.12"}, "bader_charges_e": {"Cu83": 0.01, "Cu93": 0.19, "Cu94": 0.19, "Cu98": 0.21, "O163": -1.21}, "work_function_eV": 4.38, "dipole_e_Å": 0.47, "other_bonds_since_the_reactants": "Cu85–N157, Cu94–O163, Cu98–O163 and Cu105–N157 formed, and Cu104–N157 and Cu108–N139 parted"}, {"state": "the leaving gas", "is": "a molecule of C₄H₅N", "lengths_Å": {"H164–N148": 1.0}, "bonded_neighbours_Å": {"C147": "H152 1.08, N148 1.37, C146 1.37", "N148": "H164 1.00, C147 1.37, C149 1.37", "C149": "H153 1.08, N148 1.37, C145 1.37", "H164": "N148 1.00"}, "bader_charges_e": {"C147": 0.39, "N148": -1.3, "C149": 0.39, "H164": 0.42}, "homo_lumo_gap_eV": {"r²SCAN+rVV10": 5.08}}, {"state": "the settled product", "bonded_neighbours_Å": {"Cu83": "O163 1.99, 9 Cu at 2.45 to 2.65", "Cu93": "9 Cu at 2.42 to 2.55", "Cu94": "O163 2.04, 9 Cu at 2.42 to 2.60", "Cu98": "O163 2.02, 9 Cu at 2.42 to 2.65", "O163": "H165 0.96, Cu83 1.99, Cu98 2.02, Cu94 2.04"}, "bader_charges_e": {"Cu83": 0.22, "Cu93": 0.01, "Cu94": 0.21, "Cu98": 0.22, "O163": -1.21}, "work_function_eV": 4.36, "dipole_e_Å": 0.49}], "vibrations_at_its_top": {"method": "r²SCAN+rVV10, harmonic, with imaginary wavenumbers written as negative", "moving_atoms": "C4H6N2O", "zero_point_energy_less_the_reactants_eV": -0.0, "wavenumbers_per_cm": [3616, 3259, 3211, 3205, 3191, 1650, 1466, 1426, 1374, 1355, 1287, 1219, 1181, 1086, 1051, 1037, 971, 937, 908, 894, 883, 861, 846, 771, 743, 660, 618, 596, 495, 464, 371, 178, 166, 161, 153, 142, 97, 67, -610]}, "positions_Å": {"the saddle": "Cu82 -1.46 5.07 12.24; Cu83 -1.46 2.51 12.20; Cu93 -5.81 2.56 12.24; Cu94 -3.65 3.79 12.08; Cu98 -3.65 1.28 12.03; C145 -1.50 5.02 14.50; C146 -0.88 3.73 14.46; C147 -1.92 2.79 14.47; N148 -3.13 3.46 14.57; C149 -2.88 4.79 14.58; H150 -1.01 5.96 14.70; H151 0.17 3.52 14.58; H152 -1.85 1.73 14.65; H153 -3.68 5.50 14.73; O163 -5.41 2.59 14.16; H164 -4.23 3.00 14.47; H165 -5.55 1.69 14.49", "the surface after the step": "Cu83 -1.41 2.51 12.07; Cu93 -5.86 2.54 12.11; Cu94 -3.57 3.77 12.13; Cu98 -3.61 1.24 12.08; O163 -4.28 2.48 13.51; H165 -3.97 2.45 14.43"}, "notes_on_the_results": {"doubts": ["By the surface after the step, Cu85–N157 and Cu105–N157 formed, and Cu104–N157 parted too. The energies include that."]}}], "notes_on_the_results": {"doubts": ["The layer is crowded, in that its weakest molecule gains 0.3 eV less than a lone one in r²SCAN+rVV10. Any one molecule's loss can relieve that, so a fast loss may only thin the layer.", "The face has rearranged under the bound molecule, in that 2 of its Cu–N and 1 of its Cu–C bonds parted. The binding includes that, and no barrier to it was searched for."]}, "run_times": ["r²SCAN+rVV10 relaxation, with the learned potential PET-MAD choosing the steps, 6 runs (155 to 165 atoms): 254 to 2,204 s each on 16 vCPUs (AMD EPYC).", "r²SCAN+rVV10 single point, with a search for lower electronic states, 9 runs (155 to 165 atoms): 1,295 to 2,565 s each on 16 vCPUs (AMD EPYC, Intel Xeon).", "r²SCAN+rVV10 relaxation of a molecule in the DFT code, with the learned potential PET-MAD choosing the steps, 2 runs (3 to 10 atoms): 14 to 45 s each on 8 vCPUs (AMD EPYC).", "r²SCAN+rVV10 single point of a molecule in the DFT code, with a search for lower electronic states, 2 runs (3 to 10 atoms): 15 to 50 s each on 8 vCPUs (AMD EPYC).", "search for the step's paths with the learned potential PET-MAD and D3(BJ) (165 atoms): 9,273 s on 32 vCPUs (AMD EPYC).", "r²SCAN+rVV10 search for saddles and their ends in the DFT code, with the learned potential PET-MAD choosing the steps (165 atoms): 6,835 s on 16 vCPUs (AMD EPYC).", "anneals by molecular dynamics, and relaxations with a learned potential, and not DFT (155 atoms): 63 s on one shared H100.", "rev-vdW-DF2 single point, with a search for lower electronic states, 2 runs (155 to 162 atoms): 629 to 863 s each on 16 vCPUs (AMD EPYC).", "optB88-vdW single point, with a search for lower electronic states, 2 runs (155 to 162 atoms): 509 to 972 s each on 16 vCPUs (AMD EPYC, Intel Xeon).", "RPBE single point, with a search for lower electronic states, 2 runs (155 to 162 atoms): 574 to 924 s each on 16 vCPUs (AMD EPYC, Intel Xeon).", "rev-vdW-DF2 single point of a molecule in the DFT code, with a search for lower electronic states, 2 runs (3 to 10 atoms): 9 to 20 s each on 8 vCPUs (AMD EPYC).", "optB88-vdW single point of a molecule in the DFT code, with a search for lower electronic states, 2 runs (3 to 10 atoms): 16 to 21 s each on 8 vCPUs (AMD EPYC).", "RPBE single point of a molecule in the DFT code, with a search for lower electronic states, 2 runs (3 to 10 atoms): 6 to 13 s each on 8 vCPUs (AMD EPYC).", "rev-vdW-DF2 single points on 4 structures in the DFT code, with a search for lower electronic states (165 atoms): 2,579 s on 16 vCPUs (AMD EPYC).", "optB88-vdW single points on 4 structures in the DFT code, with a search for lower electronic states (165 atoms): 3,045 s on 16 vCPUs (AMD EPYC).", "RPBE single points on 4 structures in the DFT code, with a search for lower electronic states (165 atoms): 2,190 s on 16 vCPUs (AMD EPYC).", "r²SCAN+rVV10 force constants by finite differences in the DFT code, 7 runs (155 to 165 atoms): 551 to 4,754 s each on 16 vCPUs (AMD EPYC).", "r²SCAN+rVV10 force constants by finite differences in the DFT code, 2 runs (3 to 10 atoms): 57 to 401 s each on 8 vCPUs (AMD EPYC, Intel Xeon)."]}